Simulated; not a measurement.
{"formula": "BaMnO3", "space_group": "P6_3/mmc", "property": "the electronic and static permittivities, Born charges and optical vibrations at Γ", "method": {"name": "the dielectric response, starting from the crystal as relaxed in r²SCAN+rVV10", "program": "our DFT code", "run_in": "r²SCAN+rVV10, with HSE06's ε∞", "by_quantity": ["birefringence: HSE06, on the structure from r²SCAN+rVV10, of the electrons alone, at long wavelengths; in size", "electronic permittivity: HSE06, on the structure from r²SCAN+rVV10", "refractive index: HSE06, on the structure from r²SCAN+rVV10, of the electrons alone, at long wavelengths"], "in_general": "Perturbation theory gives the electronic permittivity and, except in most magnets, the Born charges. Where it can't take the ground state's functional, another stands in. Harmonic vibrations give the ions' part. Against measurements, r²SCAN's electronic permittivity was typically 5% off (HSE06's 2%), at worst 31% high or 66% low, and the top frequency 3%. Across 120 crystals, r²SCAN's static permittivity was typically 4% off below 20, and 21% above. Our DFT code gives the electrons' response and force constants. A repeat uses VASP. Our own scripts take slopes where runs give only forces or Berry phases, impose symmetry and sum rules, find the modes, and apply Gonze and Lee's formulas."}, "caution": "Some of these results are doubtful; see the notes after them.", "structure": {"cell": {"a": 5.677, "c": 4.784}, "sites": [["Ba", "2c", "1/3", "2/3", 0.25], ["Mn", "2a", 0, 0, 0], ["O", "6h", 0.8507, 0.7014, 0.25]], "relaxed_in": "r²SCAN+rVV10", "starting_structure": "a calculated one from the Materials Project"}, "values": {"electronic_permittivity": "4.57 (in HSE06, on the structure from r²SCAN+rVV10)", "static_permittivity": 29.8, "refractive_index": "2.138 (in HSE06, on the structure from r²SCAN+rVV10)", "birefringence": "0.479 (in HSE06, on the structure from r²SCAN+rVV10)", "lowest_optical_vibration_at_Γ_in_cm⁻¹": "45 (in r²SCAN+rVV10)", "highest_vibration_at_Γ_without_the_longitudinal_shift_in_cm⁻¹": "680 (in r²SCAN+rVV10)", "highest_vibration_at_Γ_with_the_longitudinal_shift_in_cm⁻¹": 701}, "notes_on_the_results": {"notes": ["Our DFT code calculated the vibrations at Γ and the Born charges in r²SCAN+rVV10, from the forces and the Berry phases with atoms moved, for the relaxed crystal, in its magnetic order and averaged over that order's domains. Perturbation theory here doesn't take that functional with spin, so the electronic permittivity is HSE06's, on the same structure. The field's k-mesh was a little too coarse. So the response is corrected by half of the change that PBEsol+U shows from that mesh to a converged one, since HSE06's electronic permittivity changed by about that share in our tests. Uncorrected, its mean is 4.55. In our tests HSE06's electronic permittivity was 5% below the measured one in MnO, and 7 to 25% below PBEsol+U's in four oxides.", "Electronic permittivity ε∞, with the ions held: 3.87 in the plane of a and b and 5.98 along c, with a mean of 4.57. Well below the gap and above the vibrations, the mean gives a refractive index of 2.138, and the birefringence is 0.479, with the higher index for a field along c.", "Born charges in e, as means over directions: Ba +3.00 (principal values +2.64, +3.19 and +3.19), Mn +3.44 (principal values +2.01, +2.01 and +6.31), O −2.15 (principal values −2.98, −2.19 and −1.27).", "Static permittivity, with the ions free and the cell held: 11.8 in the plane of a and b and 65.6 along c, with a mean of 29.8. Of the 25.2 that the ions add to the mean, 15.9 comes from the vibration at 45 cm⁻¹ (kinetic energy 43% Ba, 30% Mn and 28% O), 4.53 from that at 146 cm⁻¹ (43% Ba, 29% O and 28% Mn) and 3.96 from that at 379 cm⁻¹ (52% O and 48% Mn). The polar vibrations' mean frequency, weighted by what each adds and taken over inverse squares, is 56 cm⁻¹.", "Optical vibrations at Γ, without the longitudinal shift, run from 45 to 680 cm⁻¹, and number 27. The lowest one's kinetic energy is 43% Ba, 30% Mn and 28% O, and the highest one's 100% O. With the field that a long polar wave brings, the highest frequency in any direction is 701 cm⁻¹, and that vibration's kinetic energy is 67% O and 32% Mn.", "For comparison, the crystal was relaxed again and calculated wholly in PBEsol, with a U of 3.9 eV on Mn, without dispersion forces. Its volume there is 0.4% larger. That gives a mean electronic permittivity of 5.20 and no firm static one, with the lowest vibration at 30i cm⁻¹."], "on_the_method": {"caveats": ["Our DFT code calculated the vibrations at Γ and the Born charges in r²SCAN+rVV10, from the forces and the Berry phases with atoms moved, for the relaxed crystal, in its magnetic order and averaged over that order's domains. Perturbation theory here doesn't take that functional with spin, so the electronic permittivity is HSE06's, on the same structure. The field's k-mesh was a little too coarse. So the response is corrected by half of the change that PBEsol+U shows from that mesh to a converged one, since HSE06's electronic permittivity changed by about that share in our tests. Uncorrected, its mean is 4.55. In our tests HSE06's electronic permittivity was 5% below the measured one in MnO, and 7 to 25% below PBEsol+U's in four oxides."]}}, "run_times": {"this_calculation": ["Our DFT code, r²SCAN+rVV10 finite-difference Γ-point phonons with their ground state (20 atoms, 60 k-points, spin-polarised): 29 min on 16 vCPUs (Intel Xeon).", "Our DFT code, r²SCAN+rVV10 single point with Berry-phase polarisation, 19 runs (20 atoms, 90 k-points, spin-polarised): 61 s to 5.3 min each on 16 vCPUs, summing to 33 min.", "Our DFT code, HSE06 single point (20 atoms, 18 k-points, spin-polarised): 40 s on 16 vCPUs (Intel Xeon).", "Our DFT code, HSE06 DFPT permittivity and Born charges with their ground state (20 atoms, 18 k-points, spin-polarised): 14 min on 32 vCPUs (AMD EPYC).", "Our DFT code, PBEsol+U single point, 2 runs (20 atoms, spin-polarised): 14 s (36 k-points) and 30 s (144 k-points) on 4 vCPUs (AMD EPYC).", "Our DFT code, PBEsol+U single point with band energies, 4 runs (20 atoms, 144 k-points, spin-polarised): from 9 s (bands at 4 k-points) to 64 s (bands at 72 k-points) on 16 vCPUs, summing to 2.0 min.", "Our DFT code, PBEsol+U DFPT permittivity and Born charges with their ground state, 2 runs (20 atoms, spin-polarised): 51 s (18 k-points) and 4.6 min (60 k-points, 240-point k-mesh for the field's response in a reduced basis) on 16 vCPUs.", "Our DFT code, PBEsol+U relaxation, 2 runs (20 atoms, spin-polarised): 14 s (36 k-points, 7 steps) and 15 s (144 k-points, 2 steps) on 16 vCPUs.", "Our DFT code, PBEsol+U DFPT Γ-point phonons, permittivity and Born charges with their ground state (20 atoms, 72 k-points, 192-point k-mesh for the field's response in a reduced basis, spin-polarised): 21 min on 16 vCPUs (AMD EPYC).", "Together these used 32 vCPU-hours."]}}